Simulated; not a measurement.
{"formula": "Li2B10H10", "space_group": "P6_422", "property": "lattice thermal conductivity", "of": {"temperature_K": 600}, "method": {"name": "the phonons' Boltzmann equation with three-phonon, four-phonon and isotope scattering, and wave-like tunnelling between branches, on forces from r²SCAN", "program": "The DFT code, phono3py 4.13 and FourPhonon 1.3, with our own scripts for the force constants", "known_error": "In our tests near 300 K, some in PBEsol, crystals that were too anharmonic for this method or had imaginary modes came out at 0.3 to 4 times the measured value."}, "notes": ["An element's sites are numbered in the order in which the structure lists them.", "Wavevectors q are in the reciprocal axes of the conventional cell.", "The remaining notes are on the crystal's structure and ground state.", "The gap in r²SCAN is typically 20 to 30% too narrow, by our tests."], "caution": "Some of these results are doubtful; see the notes after them.", "structure": {"cell": {"a": 7.033, "c": 14.694}, "sites": [["Li", "6f", 0.5, 0, 0.2446], ["B", "6i", 0.3486, 0.6972, 0], ["B", "12k", 0.1215, 0.4902, 0.2517], ["B", "12k", 0.1245, 0.3925, 0.3668], ["H", "6i", 0.2504, 0.5008, 0], ["H", "12k", 0.0886, 0.2711, 0.6033], ["H", "12k", 0.1931, 0.4626, 0.1823]], "relaxed_in": "r²SCAN", "starting_structure": "a measured one, of the deuterated compound, from the Crystallography Open Database"}, "values": {"conductivity_W_per_m_K": null}, "ground_state": {"method": "r²SCAN", "program": "dft", "energy_above_hull_meV_per_atom": 63, "magnetic_order": "none"}, "notes_on_the_results": {"notes": ["The conductivity isn't settled, since the calculation gives its phonons a mean width of 9.4% of their frequencies, which is too wide for the method, whose limit is 8%. That width may be the method's error, since the crystal has stiff bonds, with phonons up to 2602 cm⁻¹, and where such bonds swing, as in a molecular ion, this method can overstate four-phonon scattering. Without four-phonon scattering, whose calculated rates are unsure once they are so high, the mean width would be 3.5%. The fitted force constants give no imaginary phonon.", "The solution itself came to 1.33 W/(m K), as a mean over directions. That and the figures below may be far off, and count as no values. In our tests, crystals that were too anharmonic mostly came out at 0.4 to 0.9 times their measured conductivities, but CuI at 4 times. The force constants were fitted to the forces in 24 randomly displaced supercells, with Born charges found by perturbation theory with r²SCAN.", "By direction, the solution came to 1.22 W/(m K) in the plane of a and b, and 1.57 along c.", "The heat capacity is 2.95 MJ/(m³ K). In displacements as large as classical thermal motion's, the cubic forces are 23% of the harmonic ones. The strongest bonds set that figure, which says little of a loosely held atom. Over all the modes, most of which carry little heat, the phonons' widths are on average 9.4% of their frequencies, and would be 3.5% without four-phonon scattering. Four-phonon collisions make 22% of the scattering of those that carry the heat.", "Half of the heat is carried by phonons below 50 cm⁻¹, and nine tenths below 90, in a spectrum that reaches 2602 and whose widest gap runs from 1125 to 2551. Half is carried by free paths of over 8.4 nm, in modes that hold 0.44% of the heat capacity. Half is carried by phonons that are faster than 2.7 km/s, and half by those that live longer than 3.2 ps. These medians follow whichever modes still carry the heat, so more scattering can raise them.", "By frequency, 11% of the heat is carried below 40 cm⁻¹, and from there, in steps of 20 cm⁻¹, the shares are 54, 18, 11 and 3%, with 4% above 120. By branch, counted from the lowest at each wavevector, the first 6 carry 11, 21, 16, 30, 11 and 5%, and the other 192 together 6%.", "These are the 8 modes with the largest shares of the heat on this mesh of 75 wavevectors, each with its number of equivalent wavevectors, its frequency, speed and lifetime, and their joint share: branch 4 at q = (0, 0, 1/3), ×2, 48 cm⁻¹, 6.1 km/s, 7.0 ps, 13.8%; branch 2 at q = (1/5, 0, 1/3), ×12, 40 cm⁻¹, 2.7 km/s, 4.2 ps, 11.1%; branch 4 at q = (1/5, 0, 1/3), ×12, 65 cm⁻¹, 2.8 km/s, 3.1 ps, 8.8%; branch 3 at q = (1/5, 0, 0), ×6, 50 cm⁻¹, 3.1 km/s, 3.8 ps, 7.8%; branch 5 at q = (1/5, 0, 1/3), ×12, 67 cm⁻¹, 3.5 km/s, 2.0 ps, 5.7%; branch 3 at q = (1/5, 0, 1/3), ×12, 51 cm⁻¹, 2.5 km/s, 3.4 ps, 5.0%; branch 2 at q = (1/5, 0, 0), ×6, 29 cm⁻¹, 2.2 km/s, 3.7 ps, 4.2%; branch 5 at q = (1/5, 1/5, 1/3), ×12, 87 cm⁻¹, 2.7 km/s, 1.7 ps, 3.4%. The modes nearest Γ also stand for the longer waves that the mesh misses, so their shares, and those of the lowest frequencies, depend on the mesh. The four-phonon rates are sampled at random, so the lifetime and share of a mode that is scattered mostly that way can be far off.", "It would be 12% higher without four-phonon scattering, 2% higher with one isotope of each element, and the same by relaxation times. Tunnelling between modes gives 64% of it, or 0.85 W/(m K), which is left out of the shares of the heat above. Our own correction for the longest sound waves, which phono3py's mesh samples poorly, gives 7% of the conductivity. In grains of 100 nm, whose walls scatter every phonon, it is 1.28 W/(m K), or 96% as much. That includes 0.85 W/(m K) of tunnelling, which was calculated again with the walls' scattering added to the modes' widths. Of the heat in those grains, tunnelling aside, half is carried below 51 cm⁻¹ and nine tenths below 91, and the lowest three branches carry 49%. With tunnelling, the conductivity within such a grain is 1.19 W/(m K) along a, 1.19 along b and 1.46 along c. Tunnelling isn't calculated again for the mean values without four-phonon scattering and with one isotope of each element, but is held at 0.85 W/(m K).", "By the fitted force constants, the lowest optical mode at Γ is 38 cm⁻¹, moving the atoms mostly perpendicular to c, with 89% of its kinetic energy on B (36% on B2 and 35% on B3); and the lowest mode of the waves that double the cell, at A, is 21 cm⁻¹, moving the atoms mostly perpendicular to c, with 83% of its kinetic energy on B (33% on B2 and 33% on B3). Under 40 cm⁻¹ the fit can be off by tens of cm⁻¹, and can hide a weak instability. A mode can be low because its atoms are heavy, so these shares needn't show which atom is held most loosely.", "At 600 K its phonons are strongly damped. Heat then also shifts their frequencies, which is left out, and can change the value by a third or more. The widths and the four-phonon share may be too high, and the conductivity too low, since the crystal has stiff bonds, with phonons up to 2602 cm⁻¹, and where such bonds swing, as in a molecular ion, this method can overstate four-phonon scattering. Hydrogen's zero-point motion is large, and its effect on the force constants is left out. In our test, r²SCAN gave LiH 1.5 times its measured conductivity, and NaH 3 times a pressed pellet's.", "In its harmonic spectrum, by frozen waves, a mode at Γ or on the zone's boundary is too soft, beside the calculation's noise, to be sure of its frequency or that it's real."]}, "run_times": {"this_property": ["Drawing of randomly displaced supercells: 6 s on 4 vCPUs (AMD EPYC).", "r²SCAN single point, 28 runs: from 9 s (198 atoms, 3 k-points) to 63 s (330 atoms, 2×2×2 k-mesh) on 16 vCPUs (AMD EPYC), summing to 9.6 min.", "r²SCAN DFPT permittivity and Born charges with their ground state (66 atoms, 32 k-points, further k-points of its own for the field's response): 20 s on 16 vCPUs (AMD EPYC).", "phono3py and FourPhonon, phonon Boltzmann transport with three-phonon scattering and randomly sampled four-phonon processes, after a fit of force constants to given forces (66 atoms, 75 three-phonon q-points): 7.5 min on 16 vCPUs (AMD EPYC).", "Together these used 4.7 vCPU-hours."]}}